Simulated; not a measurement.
{"formula": "Cs2RbAg3P2", "space_group": "R-3m", "property": "relaxed structure and formation energy", "method": {"name": "r²SCAN+rVV10", "program": "dft"}, "notes": ["A learned potential took the relaxation's first steps, and DFT finished it. No distortion of lower symmetry was looked for, except any that an order of spins or orbitals brings, so the crystal may be unstable against one.", "The hull is built from a list of measured and predicted phases of these elements, in the same method. Most of those were relaxed by a learned potential and then loosely by DFT, which in a few left the potential's cell as it was.", "In our tests the cohesive energies of 22 transition metals missed by 0.4 eV per atom on average, and a compound carries its elements' errors in proportion.", "The formation energy is relative to bcc Cs, bcc Rb, fcc Ag and black P (measured enthalpies usually start from red P or else from white P, which lies higher).", "Our list of phases has no other structure of this formula, so none was compared.", "The gap in r²SCAN+rVV10 is typically 20 to 30% too narrow, by our tests."], "values": {"formation_energy_eV_per_atom": -0.378, "energy_above_hull_meV_per_atom": 33, "cohesive_energy_eV_per_atom": 2.75, "band_gap_eV": 1.74, "gap_is_direct": false, "least_direct_gap_eV": 1.85, "density_g_per_cm3": 5.06, "volume_Å3_per_atom": 30.21, "magnetic_order": "none", "dimensions_of_bonding": 3, "is_polar": false, "nearest_neighbours_Å": {"Ag–P": 2.44, "Cs–P": 3.48, "Cs–Rb": 3.95}, "neighbours": {"Cs": "4 P (1 at 3.48 and 3 at 3.64 Å), 6 Ag at 3.71 Å, 3 Rb at 3.95 Å and 1 Cs at 3.96 Å", "Rb": "6 Cs at 3.95 Å, 6 Ag at 3.99 Å and 6 P at 4.09 Å [RbP₆ octahedron, angles 80 to 100°]", "Ag": "2 P at 2.44 Å (180° apart), 4 Ag at 3.13 Å, 4 Cs at 3.71 Å and 2 Rb at 3.99 Å", "P": "3 Ag at 2.44 Å, 4 Cs (1 at 3.48 and 3 at 3.64 Å) and 3 Rb at 4.09 Å"}, "lowest_mixture_of_other_formulas": [{"formula": "Cs3Ag3P2", "space_group": "R-3m", "share_of_atoms": 0.5, "formation_energy_eV_per_atom": -0.413, "structure_is_from": "OQMD"}, {"formula": "CsRb2Ag3P2", "space_group": "R-3m", "share_of_atoms": 0.5, "formation_energy_eV_per_atom": -0.41, "structure_is_from": "OQMD"}], "energy_above_that_mixture_meV_per_atom": 33}, "structure": {"cell": {"a": 6.269, "c": 21.303}, "sites": [["Cs", "6c", 0, 0, 0.4071], ["Rb", "3a", 0, 0, 0], ["Ag", "9d", 0.5, 0, 0.5], ["P", "6c", 0, 0, 0.2437]], "relaxed_in": "r²SCAN+rVV10", "before_relaxation": {"source": "a calculated one, made by putting other elements into a structure from the Materials Project or the Crystallography Open Database and relaxing it with the learned potential PET-OMat", "space_group": "R-3m", "cell": {"a": 6.591, "c": 21.001}, "sites": [["Cs", "6c", 0, 0, 0.4063], ["Rb", "3a", 0, 0, 0], ["Ag", "9d", 0.5, 0, 0.5], ["P", "6c", 0, 0, 0.2398]]}}, "notes_on_the_results": {"notes": ["No moments survive from a start with parallel spins.", "The band gap is indirect, from the zone-boundary point k = (0, 0.5, 1) to the zone-boundary point k = (0, 0, 1.5). The least direct gap lies at the zone-boundary point k = (0, 0.5, 1). Here k is in the reciprocal axes of the conventional cell."], "on_the_method": {"known_error": "On compounds with a large volume per atom in our tests, it missed measured formation enthalpies by 0.06 eV per atom and volumes by 1.7% on average. Its competing phases and elements may have used any of our builds. Put on one zero, their energies agreed within 0.13 meV per atom in nine of ten, but about one magnetic run in fifty ended in another state."}}, "run_times": {"relaxation_and_ground_state": ["The learned potential PET-MAD, first guess at the structure, which DFT may not use (8 atoms): 11 s on 4 vCPUs (AMD EPYC).", "r²SCAN+rVV10 single point, 2 runs (8 atoms): 6 s (196 k-points) and 8 s (50 k-points, spin-polarised) on 4 vCPUs.", "r²SCAN+rVV10 relaxation (8 atoms, 50 k-points, 6 steps): 22 s on 4 vCPUs (AMD EPYC 7R43).", "r²SCAN+rVV10 single point with band energies, 2 runs (8 atoms, 50 k-points): 6 s (bands at 35 k-points) and 30 s (bands at 49 k-points) on 4 vCPUs (AMD EPYC).", "Together these used 5.5 vCPU-minutes."]}}